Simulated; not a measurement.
{"formula": "LiPaMoO4", "space_group": "C2/m", "property": "refractive index and optical absorption", "method": {"name": "r²SCAN+U by independent particles, moved to HSE06's gap, without excitons, local fields, phonons or spin–orbit coupling", "program": "our DFT code", "known_error": "We have no test on magnets, and in our tests on 54 other crystals with direct gaps over 1.2 eV, it missed the refractive index measured below the gap by 3% on average."}, "notes": ["In a magnet one shift for all transitions is crude, and those within an ion's own shell, which colour many such crystals, are missing. With Pa, spin–orbit coupling could lower the edge by anything from almost nothing to about 1.2 eV, and no value from this spectrum is corrected for that. If p, d or f levels of Pa form a band edge, spin–orbit coupling mixes them, which can brighten a weak or forbidden transition, though not one that parity forbids, and can shrink the spread between polarisations. r²SCAN+U misplaces the f levels of Pa, so the transitions from or to them are unreliable.", "Spin–orbit coupling, which is left out, may change the gap and this spectrum.", "The onsets share the error of HSE06's gap. In our one test on a magnet of a 4d or 5d metal HSE06's gap was about 2 eV wider than the measured one, and in 44 magnetic insulators of 3d metals it missed by 0.7 eV on average.", "The remaining notes are on the crystal's structure and ground state.", "Few compounds of Pa have been made, so a missing competing phase is likelier than usual.", "In r²SCAN+U, our DFT code puts Mo₂O₃, of which our lists have no measured sample, 0.2 eV per Mo below a mixture of Mo and MoO₂, with the metal at its fitted energy. VASP, whose U acts on other orbitals, puts it 0.1 eV above. So the energy of a reaction in which trivalent Mo changes its valence is unsure by a few tenths of an eV per Mo, which can bear on the energy above the hull.", "The gap in r²SCAN+U may be too narrow, but a U on Mo or W can also open a gap in a crystal that is really a metal.", "r²SCAN+U can choose the wrong magnetic order, or give one to a crystal that really has none.", "With a U, an order of the d orbitals can distort a crystal far more than it really does."], "caution": "Some of these results are doubtful; see the notes after them.", "structure": {"cell": {"a": 9.68, "b": 7.077, "c": 5.962, "beta": 118.56}, "sites": [["Li", "4i", 0.3845, 0, 0.608], ["Pa", "4e", 0.25, 0.25, 0], ["Mo", "2a", 0, 0, 0], ["Mo", "2c", 0, 0, 0.5], ["O", "4i", 0.2488, 0, 0.7625], ["O", "4i", 0.2653, 0, 0.2391], ["O", "8j", 0.0036, 0.2259, 0.2574]], "relaxed_in": "r²SCAN+U (U = 2.7 eV on Mo)", "starting_structure": "a calculated one from the Alexandria database"}, "values": {"refractive_index_at_long_wavelengths": 2.5, "electronic_permittivity": 6.24, "refractive_index_at_589_nm": 2.74, "refractive_index_at_589_nm_by_polarisation": {"nearly perpendicular to the ab plane": 2.42, "at 5° from a": 2.86, "along b": 2.94}, "birefringence_at_long_wavelengths": 0.476, "birefringence_at_589_nm": 0.525, "abbe_number": null, "onset_of_direct_absorption_at_1_per_μm_eV": 1.81, "onset_above_band_gap_eV": 0.26, "onset_of_direct_absorption_at_10_per_μm_eV": 2.3, "direct_absorption_at_589_nm_per_μm": 7.9, "efficiency_of_an_ideal_solar_cell_0.5_μm_thick_by_direct_absorption_percent": 22.1}, "ground_state": {"method": "r²SCAN+U", "program": "our DFT code", "energy_above_hull_meV_per_atom": 236, "magnetic_order": "antiferromagnetic", "kind_of_order_is_decided_in_this_method": false}, "notes_on_the_results": {"notes": ["Every transition is moved up by 0.52 eV, which makes the least direct gap 1.81 eV, as in HSE06. The band gap in HSE06 is 1.54 eV, and without phonons nothing is absorbed between the two.", "The transition across r²SCAN+U's least direct gap is weak: its Kane energy 2|p|²/m is 0.20 eV, as a mean over polarisations. No transition at that point up to 3.0 eV higher has a mean Kane energy of 1 eV.", "Some polarisation reaches 1 per μm at 1.81 eV, and at 2.28 eV all of them do, a spread of 0.47 eV. The first polarisation lies at 7° from a and the last nearly perpendicular to the ab plane, 90° apart.", "Up to 9 eV, the mean ε₂, smoothed by 0.1 eV, has peaks of 4.2 at 2.5 eV and 3.8 at 4.0 eV.", "Light of 589 nm lies above the direct gap, so the index there is the real part of a complex one, which we haven't tested and which can change fast with the wavelength. The mean index doesn't rise from 656 nm to 486, where it is 2.92 and 2.71, so it has no Abbe number.", "Sunlight (AM1.5G) offers 27.5 mA/cm² above the band gap of 1.54 eV, of which a film 500 nm thick on a mirror, with no reflection at its front, absorbs 19.5 by direct transitions. With only the radiative loss of a perfect absorber with that gap, a film's efficiency would be 22.1%.", "HSE06 can hold up moments and open a false gap in a compound of a 4d or 5d metal that is really a metal, as many ruthenates and molybdates are.", "The remaining notes are on the crystal's structure and ground state.", "The crystal's relaxation began in space group Imma with 14 atoms in the primitive cell, and didn't keep that symmetry.", "The lowest calculated mixture of competing phases rests on the fitted energy of Mo, with which that metal's compounds are usually off by 0.1 eV for each of its atoms, and seldom by over 0.3. Alloys and other metal-rich compounds of Mo are left out in r²SCAN+U, and one of them might lower the mixture.", "The magnetic order is undecided, since the lowest states are too close to rank with confidence.", "A U works against bonds between atoms of Mo or W, and favours moments in their place. In this crystal, atoms of Mo or W have moments, and their polyhedra share edges or faces. Not all such neighbours really bond. But if these do, their moments, their couplings and the gap may be false, and a form with shorter bonds may be more stable. An oxide may also seem much more stable than it is: of 36 with such moments, the U lowered the energy above the hull in 28, and by over 100 meV per atom in 11."]}, "run_times": {"this_property": ["Our DFT code, HSE06 single point with band energies, 2 runs (28 atoms, 24 k-points, bands at 4 k-points, spin-polarised): 16 to 21 min each on 16 vCPUs (Intel Xeon).", "Our DFT code, PBEsol+U single point, 2 runs (28 atoms, 8 k-points, spin-polarised): 41 to 65 s each on 4 vCPUs (Intel Xeon).", "Our DFT code, PBEsol+U search for the lowest filling of the orbitals (28 atoms, 8 k-points, spin-polarised, light settings): 53 s on 4 vCPUs (Intel Xeon).", "Our DFT code, r²SCAN+U single point with independent-particle optics, 2 runs (28 atoms, 112 k-points, spin-polarised): 3.0 min (1 k-point for the optics, 104 empty bands) and 51 min (148 empty bands, k·p interpolation between the k-points) on 16 vCPUs (Intel Xeon).", "Together these used 24 vCPU-hours."]}}